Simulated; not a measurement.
{"formula": "AuCrSnSe3", "space_group": "Cmcm", "property": "lattice thermal conductivity", "of": {"temperature_K": 600}, "method": {"name": "the phonons' Boltzmann equation with three-phonon, four-phonon and isotope scattering but none by electrons or spins, and wave-like tunnelling between branches, on forces from r²SCAN", "program": "The DFT code, phono3py 4.13 and FourPhonon 1.3, with our own scripts for the force constants", "known_error": "In our tests near 300 K, some in PBEsol, crystals that were too anharmonic for this method or had imaginary modes came out at 0.3 to 4 times the measured value."}, "notes": ["The crystal is taken as perfectly ordered, and any mixing of its elements on one kind of site, as in a solid solution, would usually lower the conductivity, and greatly if their masses differ widely.", "An element's sites are numbered in the order in which the structure lists them.", "The supercells' electrons are smeared by 0.2 eV, which weakens any anomaly that comes from the Fermi surface.", "Wavevectors q are in the reciprocal axes of the conventional cell.", "The values leave out spin–orbit coupling.", "The remaining notes are on the crystal's structure and ground state.", "Without a U, r²SCAN can turn an insulating sulfide or selenide with moments into a metal, as r²SCAN did GaV₄S₈ in our tests, though most such metals had no gap in HSE06 either.", "r²SCAN can give a metal moments that are too large, or that the real one lacks, and can choose the wrong order."], "caution": "Some of these results are doubtful; see the notes after them.", "structure": {"cell": {"a": 3.833, "b": 14.097, "c": 10.311}, "sites": [["Au", "4c", 0, 0.3368, 0.25], ["Cr", "4a", 0, 0, 0], ["Sn", "4c", 0, 0.6854, 0.25], ["Se", "4c", 0, 0.0432, 0.25], ["Se", "8f", 0, 0.3795, 0.0185]], "relaxed_in": "r²SCAN", "starting_structure": "a calculated one from the Open Quantum Materials Database"}, "values": {"conductivity_W_per_m_K": null}, "ground_state": {"method": "r²SCAN", "program": "dft", "energy_above_hull_meV_per_atom": 43, "magnetic_order": "ferromagnetic"}, "notes_on_the_results": {"notes": ["The conductivity isn't settled, since in displacements as large as thermal motion's at 600 K the cubic forces are 32.1% of the harmonic ones, and we trust force constants of the lattice at rest only up to 30%. Its phonons' widths are on average 6.7% of their frequencies. The fitted force constants give no imaginary phonon.", "The solution itself came to 1.00 W/(m K), as a mean over directions. That and the figures below may be far off, and count as no values. In our tests, crystals that were too anharmonic mostly came out at 0.4 to 0.9 times their measured conductivities, but CuI at 4 times. The force constants were fitted to the forces in 118 randomly displaced supercells, without the long-range forces of Born charges, which need a gap.", "By direction, the solution came to 1.38 W/(m K) along a, 0.49 along b and 1.12 along c.", "The forces are those of the ferromagnetic state that was calculated, at 0 K. Heat that the spins carry is left out, and so is their scattering of phonons. That scattering would lower the lattice's part, above all where the spins are disordered. In r²SCAN the crystal has no gap, or one of under 0.1 eV. Heat that electrons carry, which is most of a good metal's, is left out, and so is their scattering of phonons. In our test, InAs, InSb and black phosphorus, whose calculated gaps are under 0.1 eV, came within 13% of their measured conductivities. Cu, TiC and θ-TaN came within 15% of the lattice's part in published calculations that have that scattering, but W was 4 times as high. Al was about 2 to 3.5 times as high as published even without it. TiN, HfN, TaC and NbC, which were checked for their high values, were 4 to 9 times as high as published lattice parts.", "The heat capacity is 1.77 MJ/(m³ K). In displacements as large as classical thermal motion's, the cubic forces are 32% of the harmonic ones. The strongest bonds set that figure, which says little of a loosely held atom. Over all the modes, most of which carry little heat, the phonons' widths are on average 6.7% of their frequencies, and would be 4.3% without four-phonon scattering. Four-phonon collisions make 21% of the scattering of those that carry the heat.", "Half of the heat is carried by phonons below 26 cm⁻¹, and nine tenths below 109, in a spectrum that reaches 258 and whose widest gap runs from 188 to 203. Half is carried by free paths of over 17 nm, in modes that hold 0.53% of the heat capacity. Half is carried by phonons that are faster than 1.6 km/s, and half by those that live longer than 11 ps. These medians follow whichever modes still carry the heat, so more scattering can raise them. Those figures are of the mean over directions. In the worst one, half of the heat is carried by modes that hold 0.09% of the heat capacity, and the carriers' velocities have a median component that way of 1.2 km/s, and their lifetimes a median of 23 ps. In the best, those are 0.42%, 1.5 km/s and 9.5 ps.", "By frequency, in steps of 20 cm⁻¹ from zero, the shares of the heat are 38, 30, 9, 10, 3, 4 and 3%, with 4% above 140. By branch, counted from the lowest at each wavevector, the first 6 carry 25, 30, 13, 2, 2 and 2%, and the other 30 together 26%.", "These are the 8 modes with the largest shares of the heat on this mesh of 750 wavevectors, each with its number of equivalent wavevectors, its frequency, speed and lifetime, and their joint share: branch 2 at q = (0, 0, 1/5), ×2, 12 cm⁻¹, 1.8 km/s, 200 ps, 6.6%; branch 1 at q = (1/15, 0, 0), ×2, 11 cm⁻¹, 1.8 km/s, 220 ps, 6.1%; branch 2 at q = (1/15, 1/5, 0), ×4, 13 cm⁻¹, 1.7 km/s, 82 ps, 3.3%; branch 3 at q = (1/15, 0, 0), ×2, 19 cm⁻¹, 3.0 km/s, 38 ps, 3.0%; branch 2 at q = (0, 1/5, 1/5), ×4, 15 cm⁻¹, 1.8 km/s, 45 ps, 2.3%; branch 1 at q = (0, 1/5, 0), ×2, 8 cm⁻¹, 1.6 km/s, 120 ps, 1.9%; branch 2 at q = (1/15, 1/5, 1/5), ×8, 21 cm⁻¹, 2.0 km/s, 17 ps, 1.9%; branch 2 at q = (1/15, 0, 1/5), ×4, 19 cm⁻¹, 2.1 km/s, 27 ps, 1.9%. The modes nearest Γ also stand for the longer waves that the mesh misses, so their shares, and those of the lowest frequencies, depend on the mesh. The four-phonon rates are sampled at random, so the lifetime and share of a mode that is scattered mostly that way can be far off.", "It would be 27% higher without four-phonon scattering, the same with one isotope of each element, and 1% lower by relaxation times, which treat every collision as resisting the flow. Tunnelling between modes gives 12% of it, or 0.12 W/(m K), which is left out of the shares of the heat above. Our own correction for the longest sound waves, which phono3py's mesh samples poorly, gives 14% of the conductivity. In grains of 100 nm, whose walls scatter every phonon, it is 0.74 W/(m K), or 74% as much. That includes 0.12 W/(m K) of tunnelling, which was calculated again with the walls' scattering added to the modes' widths. Of the heat in those grains, tunnelling aside, half is carried below 34 cm⁻¹ and nine tenths below 120, and the lowest three branches carry 55%. With tunnelling, the conductivity within such a grain is 1.02 W/(m K) along a, 0.35 along b and 0.85 along c. Tunnelling isn't calculated again for the mean values without four-phonon scattering and with one isotope of each element, but is held at 0.12 W/(m K).", "By the fitted force constants, the lowest optical mode at Γ is 42 cm⁻¹, moving the atoms mostly along a, with 77% of its kinetic energy on Au and 18% on Sn; and the lowest mode of the waves that double the cell, at q = (0, 0, 1/2), is 25 cm⁻¹, moving the atoms mostly along b, with 41% of its kinetic energy on Au, 35% on Se (24% on Se2 and 10% on Se1) and 17% on Sn. Under 40 cm⁻¹ the fit can be off by tens of cm⁻¹, and can hide a weak instability. A mode can be low because its atoms are heavy, so these shares needn't show which atom is held most loosely.", "At 600 K its phonons are strongly damped. Heat then also shifts their frequencies, which is left out, and can change the value by a third or more.", "A separate calculation of its harmonic spectrum, by frozen waves, found no imaginary mode at its own wavevectors."]}, "run_times": {"this_property": ["Drawing of randomly displaced supercells: 1 s on 4 vCPUs (AMD EPYC).", "r²SCAN single point, 122 runs (spin-polarised): from 37 s (48 atoms, 12 k-points) to 3.0 min (60 atoms, 40 k-points) on 16 vCPUs, summing to 2.7 h.", "phono3py and FourPhonon, phonon Boltzmann transport with three-phonon scattering and randomly sampled four-phonon processes, after a fit of force constants to given forces (12 atoms, 750 three-phonon q-points): 4.0 min on 16 vCPUs (AMD EPYC).", "Together these used 44 vCPU-hours."]}}